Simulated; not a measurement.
{"fragment": "CF4", "formula": "CF4", "face": "Ir(211)", "about": "Part of a network of reactions for the thermal atomic layer deposition of Ir on itself. The slab was cut from the crystal at rev-vdW-DF2's lattice (a = 3.859 Å), and is 8.5 Å thick, with its lowest 50% of atoms held. It has (111) terraces three atoms wide, between (100) steps. In rev-vdW-DF2's tests of this slab with Cl, CO and an adatom, a finer k-mesh than the energies' moved an energy of adsorption by up to 0.008 eV (0.4%), a wider cell (where the site was the same) by 0.009 eV (0.5%), and more held layers by 0.02 eV (1.2%), where the percentages are of those energies' mean size.", "method": "Plane-wave PAW DFT. rev-vdW-DF2 made the structures and vibrations, from starts that learned potentials proposed, and r²SCAN+rVV10, optB88-vdW and RPBE are single points on those structures. optB88-vdW is close kin to rev-vdW-DF2, so their agreement shows little, and RPBE has no dispersion, so it binds large fragments too weakly. A star marks what is adsorbed. Each fragment is alone in its cell on a clean face, where a film that grows is crowded and rough. Energies are electronic, with no zero-point energy unless they say so. The slab is Ir72, with its lowest 36 atoms held, in a cell of 1.09 nm² by 25 Å, with a dipole correction. Its k-mesh is 2×2 shifted for structures and 3×3 shifted for energies, which are extrapolated from a Gaussian smearing of 0.2 eV. Each energy had a search for lower electronic states. rev-vdW-DF2's also tested for a magnet, and the other methods have spin only where it found one. Free molecules and solids were relaxed in rev-vdW-DF2 too, in cells and meshes of their own, and each method has one cutoff for them and the slab. Atoms count as bonded within 1.22 times the sum of their covalent radii plus 0.1 Å, and hollows of different stacking aren't told apart. Wavenumbers are with the slab held still, so by the reduced mass the stretch of a bond to one of its atoms is too low, by up to about half where that atom is much the lighter.", "search": "The learned potential PET-MAD relaxed 112 starts, which were made by docking it at random sites. It then tried 96 changes to the lowest. Another learned potential relaxed 144 more starts. DFT relaxed 5 of the proposed structures.", "known_errors": ["Against 9 binding energies of H, O and small molecules on Ru, Rh and Ir, derived from measurements, the mean absolute error was 0.33 eV (29% of the mean size) in rev-vdW-DF2, 0.49 (43%) in r²SCAN+rVV10, 0.33 (29%) in optB88-vdW and 0.29 (25%) in RPBE. In rev-vdW-DF2, all of them were too strong. RPBE's error is mostly that of NH₃ and two alkanes, which it binds too weakly or not at all. In rev-vdW-DF2, 7 differences between them of over 0.2 eV (0.61 on average) were 25% off, and 100% had the right sign. So rev-vdW-DF2 missed our pass mark (0.2 eV and 25%, with differences under 50% off and 85% right in sign). Trends between faces are barely tested. No measured case had a halogen, a precursor or a large ligand, or was on Mo or a compound.", "A random 75 early fragments were searched again, about three times as hard and from another seed. In rev-vdW-DF2 that found a state over 0.1 eV lower (3% of a mean formation energy) in 6 of them, by at most 0.8 eV. The larger ones among them had had about 50 to 65 starts on PET-MAD, where later ones have 112."], "first_starts_that_became_something_else_on_PET-MAD": {"CF2* + 2 F*": 1}, "adsorption_energy_eV": {"reaction": "CF4(g) → CF4*", "rev-vdW-DF2": -0.18, "r²SCAN+rVV10": -0.28, "optB88-vdW": -0.26, "RPBE": 0.09, "range": "0.37 eV, 183% of their mean size (0.10 eV without RPBE)", "signs": "differ, but only by RPBE's"}, "formation_energy_eV": {"reaction": "4 HF(g) + CH4(g) → CF4* + 4 H2(g)", "rev-vdW-DF2": 2.33, "r²SCAN+rVV10": 2.25, "optB88-vdW": 2.2, "RPBE": 3.06, "range": "0.86 eV, 35% of their mean size (0.13 eV without RPBE)", "signs": "agree"}, "desorption": {"about": "Whole, by detailed balance with an ideal gas, assuming that every collision sticks with no barrier, on 15 sites a nm². It may react sooner. The adsorbate's atoms vibrate harmonically on a rigid slab, with imaginary modes and those under 50 cm⁻¹ raised to that, which understates the entropy of what is loosely bound.", "°C": [200, 300, 400], "rev-vdW-DF2_zero_point_change_on_adsorbing_eV": 0.02, "free_energy_of_adsorption_at_10_Pa_eV": {"rev-vdW-DF2": [0.86, 1.07, 1.26], "r²SCAN+rVV10": [0.77, 0.97, 1.17], "optB88-vdW": [0.78, 0.99, 1.18]}, "log10_rate_constant_per_s": {"rev-vdW-DF2": [13.1, 13.3, 13.3], "r²SCAN+rVV10": [12.1, 12.4, 12.6], "optB88-vdW": [12.3, 12.6, 12.7], "range": [1.0, 0.9, 0.7]}, "unbound_at_this_structure_or_too_weakly_bound_for_a_rate_in": ["RPBE"]}, "in_rev-vdW-DF2": {"bonded": "no bond to the slab", "bonds_to_the_slab_Å": "none, and the nearest contact is 3.63 Å", "own_bonds_Å": {"F1–C2": 1.34, "C2–F3": 1.34, "C2–F4": 1.34, "C2–F5": 1.34}, "bader_charge_e": -0.04, "bader_charges_e": {"F1": -0.63, "C2": 2.46, "F3": -0.61, "F4": -0.62, "F5": -0.63}, "work_function_eV": {"clean": 5.53, "with_it": 5.5}, "largest_move_of_a_slab_atom_Å": 0.0, "wavenumbers_cm-1": "8 16 19 29 32 36 410 411 595 597 597 864 1169 1170 1183", "structure_Å": "F1 0.00 0.00 2.53; C2 -0.56 1.03 3.17; F3 -0.88 0.66 4.41; F4 0.31 2.05 3.22; F5 -1.66 1.42 2.52"}, "run_times": ["a search for a fragment's poses with the learned potential PET-MAD (77 atoms): 756 s on 16 vCPUs (Intel Xeon).", "relaxations with a learned potential, and not DFT (77 atoms): 24 s on one shared H100.", "rev-vdW-DF2 relaxation of a slab, 6 runs (72 to 77 atoms): 37 to 452 s each on 16 vCPUs (AMD EPYC, Intel Xeon).", "rev-vdW-DF2 single point on a slab, with a search for lower electronic states, 3 runs (72 to 77 atoms): 23 to 489 s each on 16 vCPUs (AMD EPYC).", "r²SCAN+rVV10 single point on a slab, with a search for lower electronic states, 2 runs (72 to 77 atoms): 120 to 276 s each on 16 vCPUs (AMD EPYC).", "optB88-vdW single point on a slab, with a search for lower electronic states, 2 runs (72 to 77 atoms): 48 to 62 s each on 16 vCPUs (AMD EPYC).", "RPBE single point on a slab, with a search for lower electronic states, 2 runs (72 to 77 atoms): 37 to 45 s each on 16 vCPUs (AMD EPYC).", "rev-vdW-DF2 force constants of an adsorbate by finite differences in the DFT code (77 atoms): 834 s on 16 vCPUs (AMD EPYC)."]}